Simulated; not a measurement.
{"material": "amorphous Hf₀.₆P₀.₄O₁.₆N₀.₄ on 4H-SiC", "family": "amorphous insulators on GaN and silicon carbide", "design": {"channel": "4H-SiC", "host": "Hf", "guest": "P", "share": 0.4, "nitrogen": 0.2}, "what": "one periodic stack of amorphous Hf₀.₆P₀.₄O₁.₆N₀.₄ and 4H-SiC(0001), with two interfaces", "formula": "Hf21C120H24N16O65P14Si120", "method": "Quenched from the melt with the learned potential PET-MAD, and partly relaxed in r²SCAN with the channel's inner planes held. The barriers use this stack's line-up, HSE06 edges for the channel, and dielectric-dependent PBE0 edges for the vibrating glass. The channel is two mirrored halves, whose backs are capped with hydrogen and face each other across a gap.", "check_against_measurements": {"summary": "Barriers for holes were compared with 18 photoemission values from three groups, mostly of simple oxides on GaN. A change of insulator within one group's values was 0.63 eV off, against 1.03 eV for predicting no change, but among the metal oxides alone it was hardly better than predicting no change. Barriers for electrons failed the same check (1.6 eV off, no better than no change), and oxynitrides, the interface's own dipole and the other properties are unchecked.", "properties": {"barrier for holes": {"bar": "missed, with an error in a change of 0.63 eV, where 0.5 was allowed and predicting no change gives 1.03", "least_change_taken_as_resolved": "0.65 eV"}}, "failed": {"barrier for electrons": "an error in a change of 1.63 eV, against a bar of 0.50 and 1.60 for predicting no change"}}, "known_limit": "Against 12 measured cases on GaN and SiC, ten of this method's conduction edges were within about 0.8 eV, as often high as low. MgO's was about 3 eV too low, and that of an oxide of Al and Ti 1.5 eV too high. So a change in the barrier for electrons between insulators was no better than predicting none.", "caveats": ["By our own rule, a cell is partly crystallised if its cations' strongest Bragg peak is over half a perfect crystal's. Glassy ones have 0.15 to 0.4 of it, and some lie between.", "The hybrid's gaps of these glasses can miss those of real films by about 2 eV either way. Silica's is 9.9 eV against a measured 8.9 (Afanas'ev and Stesmans, 2000), and MgO's barriers on GaN are 2.3 eV for holes and 0.1 for electrons, against a measured 1.2 and 2.8 (Supardan and colleagues, 2019)."], "against_photoemission": "This very pair wasn't compared. In the check's HfO₂ on 4H-SiC, the insulator's conduction edge over the channel's valence edge is 0.23 eV above one group's measured value, and the barrier for holes is 0.57 eV above one group's measured value. Nitrogen moves the valence edge, and this design may miss by another amount.", "quench_ps": 13.8, "partly_crystallised": false, "strongest_bragg_peak_of_the_cations": 0.292, "barriers_ev": {"electrons": 1.415, "holes": 1.682}, "r2scan_gap_at_one_k_point_ev": 2.237, "largest_force_left_ev_angstrom": 1.596, "structure_from_learned_potential": {"lattice_angstrom": [[9.228, 5.328, 0.0], [-9.228, 5.328, 0.0], [0.0, 0.0, 45.279]], "sites_fractional": [["Si", 0.0014, 0.5015, 0.6063], ["Si", 0.1708, 0.8352, 0.6056], ["Si", 0.9993, 0.0045, 0.605], ["Si", 0.165, 0.3319, 0.6063], ["Si", 0.3333, 0.6669, 0.605], ["Si", 0.3346, 0.171, 0.6055], ["Si", 0.5037, 0.5034, 0.6057], ["Si", 0.6617, 0.83, 0.607], ["Si", 0.4985, 0.9992, 0.6059], ["Si", 0.6651, 0.3315, 0.6063], ["Si", 0.8383, 0.674, 0.6032], ["Si", 0.8349, 0.1661, 0.6048], ["C", 0.1652, 0.6658, 0.5913], ["C", 0.3349, 0.0035, 0.5915], ["C", 0.1671, 0.1681, 0.5912], ["C", 0.3325, 0.4986, 0.592], ["C", 0.4991, 0.8344, 0.5913], ["C", 0.5017, 0.3356, 0.5914], ["C", 0.6688, 0.6685, 0.591], ["C", 0.8301, 0.9978, 0.5915], ["C", 0.6675, 0.1659, 0.5922], ["C", 0.8338, 0.501, 0.5928], ["C", 0.0055, 0.8401, 0.5913], ["C", 0.0003, 0.3351, 0.5918], ["Si", 0.1661, 0.6661, 0.5498], ["Si", 0.3336, 0.0006, 0.5499], ["Si", 0.1669, 0.167, 0.5497], ["Si", 0.3328, 0.4993, 0.5501], ["Si", 0.5001, 0.8338, 0.5499], ["Si", 0.5003, 0.3338, 0.5499], ["Si", 0.6667, 0.667, 0.5496], ["Si", 0.8321, 0.9991, 0.5499], ["Si", 0.6665, 0.166, 0.55], ["Si", 0.8332, 0.4998, 0.5501], ["Si", 0.0015, 0.8353, 0.5495], ["Si", 0.0005, 0.3341, 0.5498], ["C", 0.1667, 0.5, 0.5358], ["C", 0.3333, 0.8333, 0.5358], ["C", 0.1667, 1.0, 0.5358], ["C", 0.3333, 0.3333, 0.5358], ["C", 0.5, 0.6667, 0.5358], ["C", 0.5, 0.1667, 0.5358], ["C", 0.6667, 0.5, 0.5358], ["C", 0.8333, 0.8333, 0.5358], ["C", 0.6667, 1.0, 0.5358], ["C", 0.8333, 0.3333, 0.5358], ["C", 0.0, 0.6667, 0.5358], ["C", 0.0, 0.1667, 0.5358], ["Si", 0.1667, 0.5, 0.494], ["Si", 0.3333, 0.8333, 0.494], ["Si", 0.1667, 1.0, 0.494], ["Si", 0.3333, 0.3333, 0.494], ["Si", 0.5, 0.6667, 0.494], ["Si", 0.5, 0.1667, 0.494], ["Si", 0.6667, 0.5, 0.494], ["Si", 0.8333, 0.8333, 0.494], ["Si", 0.6667, 1.0, 0.494], ["Si", 0.8333, 0.3333, 0.494], ["Si", 0.0, 0.6667, 0.494], ["Si", 0.0, 0.1667, 0.494], ["C", 0.1667, 0.6667, 0.4801], ["C", 0.3333, 0.0, 0.4801], ["C", 0.1667, 0.1667, 0.4801], ["C", 0.3333, 0.5, 0.4801], ["C", 0.5, 0.8333, 0.4801], ["C", 0.5, 0.3333, 0.4801], ["C", 0.6667, 0.6667, 0.4801], ["C", 0.8333, 0.0, 0.4801], ["C", 0.6667, 0.1667, 0.4801], ["C", 0.8333, 0.5, 0.4801], ["C", 0.0, 0.8333, 0.4801], ["C", 0.0, 0.3333, 0.4801], ["Si", 0.1667, 0.6667, 0.4384], ["Si", 0.3333, 0.0, 0.4384], ["Si", 0.1667, 0.1667, 0.4384], ["Si", 0.3333, 0.5, 0.4384], ["Si", 0.5, 0.8333, 0.4384], ["Si", 0.5, 0.3333, 0.4384], ["Si", 0.6667, 0.6667, 0.4384], ["Si", 0.8333, 0.0, 0.4384], ["Si", 0.6667, 0.1667, 0.4384], ["Si", 0.8333, 0.5, 0.4384], ["Si", 0.0, 0.8333, 0.4384], ["Si", 0.0, 0.3333, 0.4384], ["C", 1.0, 0.5, 0.4246], ["C", 0.1667, 0.8333, 0.4246], ["C", 0.0, 0.0, 0.4246], ["C", 0.1667, 0.3333, 0.4246], ["C", 0.3333, 0.6667, 0.4246], ["C", 0.3333, 0.1667, 0.4246], ["C", 0.5, 0.5, 0.4246], ["C", 0.6667, 0.8333, 0.4246], ["C", 0.5, 1.0, 0.4246], ["C", 0.6667, 0.3333, 0.4246], ["C", 0.8333, 0.6667, 0.4246], ["C", 0.8333, 0.1667, 0.4246], ["Si", 1.0, 0.5, 0.3828], ["Si", 0.1667, 0.8333, 0.3828], ["Si", 0.0, 0.0, 0.3828], ["Si", 0.1667, 0.3333, 0.3828], ["Si", 0.3333, 0.6667, 0.3828], ["Si", 0.3333, 0.1667, 0.3828], ["Si", 0.5, 0.5, 0.3828], ["Si", 0.6667, 0.8333, 0.3828], ["Si", 0.5, 1.0, 0.3828], ["Si", 0.6667, 0.3333, 0.3828], ["Si", 0.8333, 0.6667, 0.3828], ["Si", 0.8333, 0.1667, 0.3828], ["C", 0.1667, 0.6667, 0.3689], ["C", 0.3333, 0.0, 0.3689], ["C", 0.1667, 0.1667, 0.3689], ["C", 0.3333, 0.5, 0.3689], ["C", 0.5, 0.8333, 0.3689], ["C", 0.5, 0.3333, 0.3689], ["C", 0.6667, 0.6667, 0.3689], ["C", 0.8333, 0.0, 0.3689], ["C", 0.6667, 0.1667, 0.3689], ["C", 0.8333, 0.5, 0.3689], ["C", 0.0, 0.8333, 0.3689], ["C", 0.0, 0.3333, 0.3689], ["H", 0.1667, 0.6667, 0.3452], ["H", 0.3333, 0.0, 0.3452], ["H", 0.1667, 0.1667, 0.3452], ["H", 0.3333, 0.5, 0.3452], ["H", 0.5, 0.8333, 0.3452], ["H", 0.5, 0.3333, 0.3452], ["H", 0.6667, 0.6667, 0.3452], ["H", 0.8333, 0.0, 0.3452], ["H", 0.6667, 0.1667, 0.3452], ["H", 0.8333, 0.5, 0.3452], ["H", 0.0, 0.8333, 0.3452], ["H", 0.0, 0.3333, 0.3452], ["Si", 0.0052, 0.5047, 0.9991], ["Si", 0.1612, 0.8283, 0.0026], ["Si", 0.9971, 0.9987, 0.0024], ["Si", 0.1671, 0.3379, 0.0055], ["Si", 0.3393, 0.6703, 0.9988], ["Si", 0.3299, 0.1723, 0.0003], ["Si", 0.4964, 0.4994, 0.9987], ["Si", 0.6702, 0.8375, 0.9984], ["Si", 0.4934, 0.0041, 0.9958], ["Si", 0.6686, 0.3406, 0.9977], ["Si", 0.8341, 0.6707, 0.9991], ["Si", 0.8415, 0.1742, 0.9974], ["C", 0.1713, 0.6661, 0.015], ["C", 0.3305, 0.0035, 0.0127], ["C", 0.1638, 0.1666, 0.0154], ["C", 0.3366, 0.5041, 0.0154], ["C", 0.5035, 0.8416, 0.0119], ["C", 0.4998, 0.3348, 0.0136], ["C", 0.664, 0.6664, 0.013], ["C", 0.833, 0.0043, 0.014], ["C", 0.6669, 0.1694, 0.0102], ["C", 0.8366, 0.5047, 0.0128], ["C", 0.997, 0.8336, 0.0158], ["C", 0.9998, 0.3377, 0.0151], ["Si", 0.1675, 0.6656, 0.0557], ["Si", 0.3338, 0.0012, 0.055], ["Si", 0.1662, 0.1659, 0.0565], ["Si", 0.335, 0.5019, 0.0562], ["Si", 0.501, 0.8357, 0.0544], ["Si", 0.5004, 0.3339, 0.0552], ["Si", 0.6658, 0.6662, 0.0549], ["Si", 0.8325, 0.0007, 0.0554], ["Si", 0.6664, 0.1665, 0.0538], ["Si", 0.834, 0.5011, 0.0548], ["Si", 0.9987, 0.8326, 0.0564], ["Si", 0.9991, 0.3342, 0.0561], ["C", 0.1667, 0.5, 0.0694], ["C", 0.3333, 0.8333, 0.0694], ["C", 0.1667, 1.0, 0.0694], ["C", 0.3333, 0.3333, 0.0694], ["C", 0.5, 0.6667, 0.0694], ["C", 0.5, 0.1667, 0.0694], ["C", 0.6667, 0.5, 0.0694], ["C", 0.8333, 0.8333, 0.0694], ["C", 0.6667, 1.0, 0.0694], ["C", 0.8333, 0.3333, 0.0694], ["C", 0.0, 0.6667, 0.0694], ["C", 0.0, 0.1667, 0.0694], ["Si", 0.1667, 0.5, 0.1112], ["Si", 0.3333, 0.8333, 0.1112], ["Si", 0.1667, 1.0, 0.1112], ["Si", 0.3333, 0.3333, 0.1112], ["Si", 0.5, 0.6667, 0.1112], ["Si", 0.5, 0.1667, 0.1112], ["Si", 0.6667, 0.5, 0.1112], ["Si", 0.8333, 0.8333, 0.1112], ["Si", 0.6667, 1.0, 0.1112], ["Si", 0.8333, 0.3333, 0.1112], ["Si", 0.0, 0.6667, 0.1112], ["Si", 0.0, 0.1667, 0.1112], ["C", 0.1667, 0.6667, 0.1251], ["C", 0.3333, 0.0, 0.1251], ["C", 0.1667, 0.1667, 0.1251], ["C", 0.3333, 0.5, 0.1251], ["C", 0.5, 0.8333, 0.1251], ["C", 0.5, 0.3333, 0.1251], ["C", 0.6667, 0.6667, 0.1251], ["C", 0.8333, 0.0, 0.1251], ["C", 0.6667, 0.1667, 0.1251], ["C", 0.8333, 0.5, 0.1251], ["C", 0.0, 0.8333, 0.1251], ["C", 0.0, 0.3333, 0.1251], ["Si", 0.1667, 0.6667, 0.1668], ["Si", 0.3333, 0.0, 0.1668], ["Si", 0.1667, 0.1667, 0.1668], ["Si", 0.3333, 0.5, 0.1668], ["Si", 0.5, 0.8333, 0.1668], ["Si", 0.5, 0.3333, 0.1668], ["Si", 0.6667, 0.6667, 0.1668], ["Si", 0.8333, 0.0, 0.1668], ["Si", 0.6667, 0.1667, 0.1668], ["Si", 0.8333, 0.5, 0.1668], ["Si", 0.0, 0.8333, 0.1668], ["Si", 0.0, 0.3333, 0.1668], ["C", 1.0, 0.5, 0.1806], ["C", 0.1667, 0.8333, 0.1806], ["C", 0.0, 0.0, 0.1806], ["C", 0.1667, 0.3333, 0.1806], ["C", 0.3333, 0.6667, 0.1806], ["C", 0.3333, 0.1667, 0.1806], ["C", 0.5, 0.5, 0.1806], ["C", 0.6667, 0.8333, 0.1806], ["C", 0.5, 1.0, 0.1806], ["C", 0.6667, 0.3333, 0.1806], ["C", 0.8333, 0.6667, 0.1806], ["C", 0.8333, 0.1667, 0.1806], ["Si", 1.0, 0.5, 0.2224], ["Si", 0.1667, 0.8333, 0.2224], ["Si", 0.0, 0.0, 0.2224], ["Si", 0.1667, 0.3333, 0.2224], ["Si", 0.3333, 0.6667, 0.2224], ["Si", 0.3333, 0.1667, 0.2224], ["Si", 0.5, 0.5, 0.2224], ["Si", 0.6667, 0.8333, 0.2224], ["Si", 0.5, 1.0, 0.2224], ["Si", 0.6667, 0.3333, 0.2224], ["Si", 0.8333, 0.6667, 0.2224], ["Si", 0.8333, 0.1667, 0.2224], ["C", 0.1667, 0.6667, 0.2364], ["C", 0.3333, 0.0, 0.2364], ["C", 0.1667, 0.1667, 0.2364], ["C", 0.3333, 0.5, 0.2364], ["C", 0.5, 0.8333, 0.2364], ["C", 0.5, 0.3333, 0.2364], ["C", 0.6667, 0.6667, 0.2364], ["C", 0.8333, 0.0, 0.2364], ["C", 0.6667, 0.1667, 0.2364], ["C", 0.8333, 0.5, 0.2364], ["C", 0.0, 0.8333, 0.2364], ["C", 0.0, 0.3333, 0.2364], ["H", 0.1667, 0.6667, 0.26], ["H", 0.3333, 0.0, 0.26], ["H", 0.1667, 0.1667, 0.26], ["H", 0.3333, 0.5, 0.26], ["H", 0.5, 0.8333, 0.26], ["H", 0.5, 0.3333, 0.26], ["H", 0.6667, 0.6667, 0.26], ["H", 0.8333, 0.0, 0.26], ["H", 0.6667, 0.1667, 0.26], ["H", 0.8333, 0.5, 0.26], ["H", 0.0, 0.8333, 0.26], ["H", 0.0, 0.3333, 0.26], ["N", 0.8732, 0.5681, 0.6841], ["O", 0.9099, 0.7897, 0.7936], ["Hf", 0.3246, 0.8133, 0.6685], ["O", 0.5182, 0.3638, 0.901], ["P", 0.8466, 0.8449, 0.95], ["O", 0.6662, 0.3384, 0.7421], ["N", 0.88, 0.0241, 0.8528], ["Hf", 0.9199, 0.962, 0.7795], ["O", 0.8701, 0.7073, 0.6388], ["O", 0.7269, 0.1283, 0.8375], ["P", 0.3925, 0.9746, 0.9262], ["O", 0.1438, 0.639, 0.6877], ["O", 0.8499, 0.6819, 0.8619], ["O", 0.9695, 0.1491, 0.6889], ["P", 0.514, 0.3355, 0.8293], ["O", 0.4524, 0.8623, 0.8053], ["O", 0.8241, 0.6498, 0.7408], ["N", 0.7205, 0.6831, 0.6841], ["O", 0.385, 0.611, 0.8919], ["Hf", 0.3826, 0.5685, 0.7308], ["Hf", 0.3069, 0.8352, 0.7744], ["O", 0.6346, 0.4123, 0.8058], ["N", 0.2384, 0.3215, 0.9202], ["N", 0.8685, 0.5575, 0.9093], ["P", 0.2526, 0.1097, 0.7893], ["O", 0.9376, 0.4643, 0.7589], ["Hf", 0.9677, 0.6715, 0.7696], ["O", 0.6324, 0.6435, 0.9093], ["O", 0.2224, 0.1687, 0.6976], ["P", 0.9935, 0.5229, 0.6773], ["O", 0.132, 0.7921, 0.969], ["O", 0.1829, 0.8286, 0.641], ["O", 0.7652, 0.9852, 0.7984], ["N", 0.2346, 0.4146, 0.7065], ["Hf", 0.1593, 0.9733, 0.7146], ["O", 0.6161, 0.1439, 0.7019], ["Hf", 0.5144, 0.7372, 0.9279], ["O", 0.4003, 0.8398, 0.9183], ["O", 0.484, 0.9979, 0.6425], ["P", 0.7411, 0.9924, 0.8325], ["N", 0.5063, 0.515, 0.6432], ["O", 0.137, 0.5538, 0.9143], ["N", 0.6966, 0.8392, 0.9608], ["Hf", 0.3481, 0.4176, 0.8812], ["O", 0.2321, 0.9253, 0.9252], ["Hf", 0.0364, 0.3473, 0.9332], ["O", 0.0955, 0.7331, 0.8832], ["O", 0.7078, 0.052, 0.738], ["P", 0.9932, 0.1649, 0.6564], ["O", 0.8829, 0.201, 0.9628], ["P", 0.3137, 0.3388, 0.9508], ["O", 0.2599, 0.4098, 0.7643], ["Hf", 0.6867, 0.5109, 0.7132], ["O", 0.8596, 0.1677, 0.6413], ["O", 0.5466, 0.2506, 0.8533], ["O", 0.1364, 0.82, 0.746], ["P", 0.5884, 0.6677, 0.6618], ["O", 0.6598, 0.8956, 0.9034], ["O", 0.4761, 0.4384, 0.8451], ["Hf", 0.938, 0.2517, 0.8558], ["O", 0.129, 0.6582, 0.7941], ["O", 0.3113, 0.1978, 0.9641], ["Hf", 0.1055, 0.4565, 0.7814], ["O", 0.3447, 0.1877, 0.6418], ["O", 0.3313, 0.674, 0.6405], ["O", 0.108, 0.1037, 0.7976], ["N", 0.385, 0.2384, 0.8065], ["O", 0.4912, 0.8678, 0.7037], ["Hf", 0.6785, 0.5021, 0.9304], ["O", 0.1628, 0.3929, 0.8656], ["Hf", 0.2072, 0.6134, 0.8708], ["O", 0.4557, 0.9963, 0.7464], ["O", 0.4651, 0.0116, 0.9599], ["O", 0.9186, 0.2611, 0.8992], ["O", 0.0177, 0.3439, 0.8154], ["O", 0.5065, 0.3464, 0.6912], ["O", 0.5304, 0.5043, 0.7433], ["O", 0.004, 0.848, 0.685], ["Hf", 0.5063, 0.3346, 0.7665], ["O", 0.3623, 0.821, 0.8578], ["Hf", 0.1456, 0.24, 0.7335], ["O", 0.6703, 0.3659, 0.9627], ["Hf", 0.8288, 0.2813, 0.7323], ["N", 0.6112, 0.8327, 0.843], ["O", 0.2444, 0.9668, 0.797], ["Hf", 0.7634, 0.8288, 0.8801], ["N", 0.4882, 0.1153, 0.9072], ["O", 0.9983, 0.4952, 0.6436], ["O", 0.4719, 0.6202, 0.6874], ["O", 0.1814, 0.3406, 0.9693], ["Hf", 0.3281, 0.3642, 0.673], ["Hf", 0.4946, 0.1757, 0.669], ["O", 0.894, 0.875, 0.9178], ["O", 0.9641, 0.506, 0.8588], ["P", 0.8753, 0.7131, 0.6725], ["P", 0.9302, 0.6137, 0.8764], ["O", 0.0068, 0.0065, 0.7392], ["O", 0.304, 0.6708, 0.7528], ["N", 0.2948, 0.1604, 0.7549], ["N", 0.4685, 0.4757, 0.9603], ["O", 0.9928, 0.0278, 0.6416], ["O", 0.9353, 0.3822, 0.695], ["N", 0.8354, 0.6911, 0.9608], ["O", 0.3626, 0.6743, 0.964], ["N", 0.6465, 0.8115, 0.6439], ["P", 0.5625, 0.0062, 0.7223], ["P", 0.4441, 0.7832, 0.8345], ["O", 0.9811, 0.9772, 0.9662], ["O", 0.0137, 0.5008, 0.963], ["O", 0.6546, 0.3094, 0.6418], ["O", 0.3404, 0.6183, 0.8316], ["P", 0.4375, 0.201, 0.8863], ["Hf", 0.0741, 0.6915, 0.9309], ["O", 0.3262, 0.9874, 0.6903], ["O", 0.9811, 0.2563, 0.7532], ["N", 0.1442, 0.3057, 0.6445]]}, "structure_after_r2scan": {"lattice_angstrom": [[9.228, 5.328, 0.0], [-9.228, 5.328, 0.0], [0.0, 0.0, 45.279]], "sites_fractional": [["Si", 0.9986, 0.4983, 0.6062], ["Si", 0.1694, 0.8323, 0.6052], ["Si", 0.9981, 0.0012, 0.6045], ["Si", 0.1641, 0.329, 0.6059], ["Si", 0.3317, 0.6634, 0.6046], ["Si", 0.3337, 0.1682, 0.6052], ["Si", 0.503, 0.5006, 0.6055], ["Si", 0.6599, 0.8264, 0.6074], ["Si", 0.4978, 0.9968, 0.6057], ["Si", 0.664, 0.3284, 0.6062], ["Si", 0.8368, 0.6696, 0.6035], ["Si", 0.8342, 0.1634, 0.6047], ["C", 0.1635, 0.6627, 0.5913], ["C", 0.3339, 0.0012, 0.5916], ["C", 0.1663, 0.1652, 0.5911], ["C", 0.332, 0.4962, 0.5919], ["C", 0.4982, 0.8318, 0.5915], ["C", 0.5009, 0.333, 0.5915], ["C", 0.6687, 0.6665, 0.5912], ["C", 0.8287, 0.995, 0.5916], ["C", 0.6671, 0.1635, 0.5923], ["C", 0.8322, 0.498, 0.5927], ["C", 0.0034, 0.8365, 0.5916], ["C", 0.9993, 0.3331, 0.5919], ["Si", 0.1657, 0.6655, 0.5497], ["Si", 0.3334, 0.0003, 0.5498], ["Si", 0.1669, 0.1664, 0.5496], ["Si", 0.3326, 0.4987, 0.55], ["Si", 0.5001, 0.8335, 0.5499], ["Si", 0.5002, 0.3334, 0.5499], ["Si", 0.6668, 0.6667, 0.5497], ["Si", 0.8316, 0.9984, 0.5499], ["Si", 0.6665, 0.1655, 0.55], ["Si", 0.8328, 0.4992, 0.55], ["Si", 0.0011, 0.8348, 0.5496], ["Si", 0.0003, 0.3339, 0.5499], ["C", 0.1667, 0.5, 0.5358], ["C", 0.3333, 0.8333, 0.5358], ["C", 0.1667, 1.0, 0.5358], ["C", 0.3333, 0.3333, 0.5358], ["C", 0.5, 0.6667, 0.5358], ["C", 0.5, 0.1667, 0.5358], ["C", 0.6667, 0.5, 0.5358], ["C", 0.8333, 0.8333, 0.5358], ["C", 0.6667, 1.0, 0.5358], ["C", 0.8333, 0.3333, 0.5358], ["C", 0.0, 0.6667, 0.5358], ["C", 0.0, 0.1667, 0.5358], ["Si", 0.1667, 0.5, 0.494], ["Si", 0.3333, 0.8333, 0.494], ["Si", 0.1667, 1.0, 0.494], ["Si", 0.3333, 0.3333, 0.494], ["Si", 0.5, 0.6667, 0.494], ["Si", 0.5, 0.1667, 0.494], ["Si", 0.6667, 0.5, 0.494], ["Si", 0.8333, 0.8333, 0.494], ["Si", 0.6667, 1.0, 0.494], ["Si", 0.8333, 0.3333, 0.494], ["Si", 0.0, 0.6667, 0.494], ["Si", 0.0, 0.1667, 0.494], ["C", 0.1667, 0.6667, 0.4801], ["C", 0.3333, 0.0, 0.4801], ["C", 0.1667, 0.1667, 0.4801], ["C", 0.3333, 0.5, 0.4801], ["C", 0.5, 0.8333, 0.4801], ["C", 0.5, 0.3333, 0.4801], ["C", 0.6667, 0.6667, 0.4801], ["C", 0.8333, 0.0, 0.4801], ["C", 0.6667, 0.1667, 0.4801], ["C", 0.8333, 0.5, 0.4801], ["C", 0.0, 0.8333, 0.4801], ["C", 0.0, 0.3333, 0.4801], ["Si", 0.1667, 0.6667, 0.4384], ["Si", 0.3333, 0.0, 0.4384], ["Si", 0.1667, 0.1667, 0.4384], ["Si", 0.3333, 0.5, 0.4384], ["Si", 0.5, 0.8333, 0.4384], ["Si", 0.5, 0.3333, 0.4384], ["Si", 0.6667, 0.6667, 0.4384], ["Si", 0.8333, 0.0, 0.4384], ["Si", 0.6667, 0.1667, 0.4384], ["Si", 0.8333, 0.5, 0.4384], ["Si", 0.0, 0.8333, 0.4384], ["Si", 0.0, 0.3333, 0.4384], ["C", 1.0, 0.5, 0.4246], ["C", 0.1667, 0.8333, 0.4246], ["C", 0.0, 0.0, 0.4246], ["C", 0.1667, 0.3333, 0.4246], ["C", 0.3333, 0.6667, 0.4246], ["C", 0.3333, 0.1667, 0.4246], ["C", 0.5, 0.5, 0.4246], ["C", 0.6667, 0.8333, 0.4246], ["C", 0.5, 1.0, 0.4246], ["C", 0.6667, 0.3333, 0.4246], ["C", 0.8333, 0.6667, 0.4246], ["C", 0.8333, 0.1667, 0.4246], ["Si", 1.0, 0.5, 0.3828], ["Si", 0.1667, 0.8333, 0.3828], ["Si", 0.0, 0.0, 0.3828], ["Si", 0.1667, 0.3333, 0.3828], ["Si", 0.3333, 0.6667, 0.3828], ["Si", 0.3333, 0.1667, 0.3828], ["Si", 0.5, 0.5, 0.3828], ["Si", 0.6667, 0.8333, 0.3828], ["Si", 0.5, 1.0, 0.3828], ["Si", 0.6667, 0.3333, 0.3828], ["Si", 0.8333, 0.6667, 0.3828], ["Si", 0.8333, 0.1667, 0.3828], ["C", 0.1667, 0.6667, 0.3689], ["C", 0.3333, 0.0, 0.3689], ["C", 0.1667, 0.1667, 0.3689], ["C", 0.3333, 0.5, 0.3689], ["C", 0.5, 0.8333, 0.3689], ["C", 0.5, 0.3333, 0.3689], ["C", 0.6667, 0.6667, 0.3689], ["C", 0.8333, 0.0, 0.3689], ["C", 0.6667, 0.1667, 0.3689], ["C", 0.8333, 0.5, 0.3689], ["C", 0.0, 0.8333, 0.3689], ["C", 0.0, 0.3333, 0.3689], ["H", 0.1667, 0.6667, 0.3452], ["H", 0.3333, 0.0, 0.3452], ["H", 0.1667, 0.1667, 0.3452], ["H", 0.3333, 0.5, 0.3452], ["H", 0.5, 0.8333, 0.3452], ["H", 0.5, 0.3333, 0.3452], ["H", 0.6667, 0.6667, 0.3452], ["H", 0.8333, 0.0, 0.3452], ["H", 0.6667, 0.1667, 0.3452], ["H", 0.8333, 0.5, 0.3452], ["H", 0.0, 0.8333, 0.3452], ["H", 0.0, 0.3333, 0.3452], ["Si", 0.0022, 0.5013, 0.0004], ["Si", 0.1657, 0.8318, 0.9994], ["Si", 0.9972, 0.9971, 0.002], ["Si", 0.1673, 0.3365, 0.0045], ["Si", 0.337, 0.6688, 0.9992], ["Si", 0.3311, 0.1724, 0.0005], ["Si", 0.4966, 0.4983, 0.9995], ["Si", 0.67, 0.8343, 0.9988], ["Si", 0.5025, 0.0072, 0.9971], ["Si", 0.6669, 0.3381, 0.9984], ["Si", 0.834, 0.6675, 0.0], ["Si", 0.8417, 0.1728, 0.9978], ["C", 0.1693, 0.6677, 0.0137], ["C", 0.3336, 0.0035, 0.0115], ["C", 0.1633, 0.1652, 0.0148], ["C", 0.3352, 0.5026, 0.0151], ["C", 0.5036, 0.8396, 0.0119], ["C", 0.5, 0.3339, 0.0139], ["C", 0.6649, 0.6651, 0.0134], ["C", 0.8333, 0.0026, 0.0136], ["C", 0.6704, 0.171, 0.0111], ["C", 0.8347, 0.5017, 0.0132], ["C", 0.0006, 0.8328, 0.0146], ["C", 0.0011, 0.3365, 0.0148], ["Si", 0.1672, 0.6666, 0.0553], ["Si", 0.3338, 0.0007, 0.0547], ["Si", 0.1658, 0.1656, 0.0563], ["Si", 0.3344, 0.5013, 0.0561], ["Si", 0.5012, 0.8352, 0.0546], ["Si", 0.5003, 0.3335, 0.0554], ["Si", 0.6658, 0.6657, 0.0552], ["Si", 0.8326, 0.0005, 0.0553], ["Si", 0.6674, 0.167, 0.0543], ["Si", 0.8334, 0.5005, 0.0553], ["Si", 0.9999, 0.8325, 0.0558], ["Si", 0.9997, 0.3338, 0.0561], ["C", 0.1667, 0.5, 0.0694], ["C", 0.3333, 0.8333, 0.0694], ["C", 0.1667, 1.0, 0.0694], ["C", 0.3333, 0.3333, 0.0694], ["C", 0.5, 0.6667, 0.0694], ["C", 0.5, 0.1667, 0.0694], ["C", 0.6667, 0.5, 0.0694], ["C", 0.8333, 0.8333, 0.0694], ["C", 0.6667, 1.0, 0.0694], ["C", 0.8333, 0.3333, 0.0694], ["C", 0.0, 0.6667, 0.0694], ["C", 0.0, 0.1667, 0.0694], ["Si", 0.1667, 0.5, 0.1112], ["Si", 0.3333, 0.8333, 0.1112], ["Si", 0.1667, 1.0, 0.1112], ["Si", 0.3333, 0.3333, 0.1112], ["Si", 0.5, 0.6667, 0.1112], ["Si", 0.5, 0.1667, 0.1112], ["Si", 0.6667, 0.5, 0.1112], ["Si", 0.8333, 0.8333, 0.1112], ["Si", 0.6667, 1.0, 0.1112], ["Si", 0.8333, 0.3333, 0.1112], ["Si", 0.0, 0.6667, 0.1112], ["Si", 0.0, 0.1667, 0.1112], ["C", 0.1667, 0.6667, 0.1251], ["C", 0.3333, 0.0, 0.1251], ["C", 0.1667, 0.1667, 0.1251], ["C", 0.3333, 0.5, 0.1251], ["C", 0.5, 0.8333, 0.1251], ["C", 0.5, 0.3333, 0.1251], ["C", 0.6667, 0.6667, 0.1251], ["C", 0.8333, 0.0, 0.1251], ["C", 0.6667, 0.1667, 0.1251], ["C", 0.8333, 0.5, 0.1251], ["C", 0.0, 0.8333, 0.1251], ["C", 0.0, 0.3333, 0.1251], ["Si", 0.1667, 0.6667, 0.1668], ["Si", 0.3333, 0.0, 0.1668], ["Si", 0.1667, 0.1667, 0.1668], ["Si", 0.3333, 0.5, 0.1668], ["Si", 0.5, 0.8333, 0.1668], ["Si", 0.5, 0.3333, 0.1668], ["Si", 0.6667, 0.6667, 0.1668], ["Si", 0.8333, 0.0, 0.1668], ["Si", 0.6667, 0.1667, 0.1668], ["Si", 0.8333, 0.5, 0.1668], ["Si", 0.0, 0.8333, 0.1668], ["Si", 0.0, 0.3333, 0.1668], ["C", 1.0, 0.5, 0.1806], ["C", 0.1667, 0.8333, 0.1806], ["C", 0.0, 0.0, 0.1806], ["C", 0.1667, 0.3333, 0.1806], ["C", 0.3333, 0.6667, 0.1806], ["C", 0.3333, 0.1667, 0.1806], ["C", 0.5, 0.5, 0.1806], ["C", 0.6667, 0.8333, 0.1806], ["C", 0.5, 1.0, 0.1806], ["C", 0.6667, 0.3333, 0.1806], ["C", 0.8333, 0.6667, 0.1806], ["C", 0.8333, 0.1667, 0.1806], ["Si", 1.0, 0.5, 0.2224], ["Si", 0.1667, 0.8333, 0.2224], ["Si", 0.0, 0.0, 0.2224], ["Si", 0.1667, 0.3333, 0.2224], ["Si", 0.3333, 0.6667, 0.2224], ["Si", 0.3333, 0.1667, 0.2224], ["Si", 0.5, 0.5, 0.2224], ["Si", 0.6667, 0.8333, 0.2224], ["Si", 0.5, 1.0, 0.2224], ["Si", 0.6667, 0.3333, 0.2224], ["Si", 0.8333, 0.6667, 0.2224], ["Si", 0.8333, 0.1667, 0.2224], ["C", 0.1667, 0.6667, 0.2364], ["C", 0.3333, 0.0, 0.2364], ["C", 0.1667, 0.1667, 0.2364], ["C", 0.3333, 0.5, 0.2364], ["C", 0.5, 0.8333, 0.2364], ["C", 0.5, 0.3333, 0.2364], ["C", 0.6667, 0.6667, 0.2364], ["C", 0.8333, 0.0, 0.2364], ["C", 0.6667, 0.1667, 0.2364], ["C", 0.8333, 0.5, 0.2364], ["C", 0.0, 0.8333, 0.2364], ["C", 0.0, 0.3333, 0.2364], ["H", 0.1667, 0.6667, 0.26], ["H", 0.3333, 0.0, 0.26], ["H", 0.1667, 0.1667, 0.26], ["H", 0.3333, 0.5, 0.26], ["H", 0.5, 0.8333, 0.26], ["H", 0.5, 0.3333, 0.26], ["H", 0.6667, 0.6667, 0.26], ["H", 0.8333, 0.0, 0.26], ["H", 0.6667, 0.1667, 0.26], ["H", 0.8333, 0.5, 0.26], ["H", 0.0, 0.8333, 0.26], ["H", 0.0, 0.3333, 0.26], ["N", 0.8711, 0.5627, 0.6872], ["O", 0.9151, 0.761, 0.7972], ["Hf", 0.3209, 0.8061, 0.6675], ["O", 0.5346, 0.3352, 0.8994], ["P", 0.8436, 0.8371, 0.9505], ["O", 0.6558, 0.3349, 0.7421], ["N", 0.8801, 0.0074, 0.852], ["Hf", 0.8894, 0.8947, 0.7731], ["O", 0.8691, 0.6924, 0.6394], ["O", 0.7432, 0.1211, 0.8321], ["P", 0.4415, 0.0052, 0.9276], ["O", 0.1403, 0.6288, 0.6874], ["O", 0.8538, 0.6958, 0.8633], ["O", 0.9713, 0.1426, 0.6885], ["P", 0.4808, 0.3004, 0.8287], ["O", 0.4428, 0.818, 0.803], ["O", 0.8121, 0.6752, 0.7448], ["N", 0.7215, 0.6791, 0.6841], ["O", 0.3672, 0.6252, 0.8946], ["Hf", 0.3683, 0.5487, 0.7307], ["Hf", 0.2964, 0.8127, 0.7743], ["O", 0.6078, 0.363, 0.8069], ["N", 0.2596, 0.3298, 0.9184], ["N", 0.8499, 0.5457, 0.9085], ["P", 0.2299, 0.0799, 0.7884], ["O", 0.9185, 0.4448, 0.7585], ["Hf", 0.9599, 0.6482, 0.7699], ["O", 0.5883, 0.6046, 0.9052], ["O", 0.2248, 0.1583, 0.697], ["P", 0.9874, 0.514, 0.6779], ["O", 0.1558, 0.8156, 0.9639], ["O", 0.1828, 0.8253, 0.6407], ["O", 0.7662, 0.9493, 0.7969], ["N", 0.2268, 0.3997, 0.7055], ["Hf", 0.1619, 0.9627, 0.7148], ["O", 0.6103, 0.1335, 0.7027], ["Hf", 0.5019, 0.7309, 0.9294], ["O", 0.3916, 0.8471, 0.9215], ["O", 0.4827, 0.9943, 0.6425], ["P", 0.7468, 0.9779, 0.8299], ["N", 0.5043, 0.5097, 0.6432], ["O", 0.1159, 0.5363, 0.9143], ["N", 0.6925, 0.8253, 0.9609], ["Hf", 0.3669, 0.4511, 0.8819], ["O", 0.3366, 0.0556, 0.9221], ["Hf", 0.0296, 0.3345, 0.9327], ["O", 0.09, 0.7376, 0.8892], ["O", 0.6998, 0.0352, 0.7374], ["P", 0.9934, 0.1606, 0.6559], ["O", 0.8807, 0.1978, 0.9627], ["P", 0.3188, 0.3394, 0.9504], ["O", 0.2464, 0.3856, 0.763], ["Hf", 0.6799, 0.517, 0.7159], ["O", 0.8599, 0.1642, 0.6414], ["O", 0.4996, 0.1914, 0.8525], ["O", 0.1249, 0.8011, 0.7463], ["P", 0.5867, 0.6607, 0.6622], ["O", 0.6521, 0.8813, 0.9047], ["O", 0.4742, 0.4114, 0.848], ["Hf", 0.95, 0.2301, 0.8546], ["O", 0.1188, 0.6368, 0.7939], ["O", 0.3146, 0.2027, 0.9645], ["Hf", 0.0937, 0.4347, 0.7791], ["O", 0.3445, 0.1841, 0.6419], ["O", 0.328, 0.6661, 0.6403], ["O", 0.0757, 0.052, 0.7929], ["N", 0.3462, 0.2195, 0.8076], ["O", 0.4876, 0.8552, 0.7027], ["Hf", 0.6715, 0.5005, 0.9326], ["O", 0.1659, 0.3952, 0.8674], ["Hf", 0.1931, 0.607, 0.8712], ["O", 0.4457, 0.974, 0.746], ["O", 0.511, 0.0323, 0.9602], ["O", 0.9225, 0.2402, 0.8979], ["O", 0.0286, 0.3355, 0.8156], ["O", 0.5126, 0.3469, 0.6919], ["O", 0.5181, 0.489, 0.7455], ["O", 0.0066, 0.84, 0.6845], ["Hf", 0.4861, 0.3112, 0.7662], ["O", 0.3489, 0.8082, 0.8541], ["Hf", 0.128, 0.2193, 0.731], ["O", 0.6667, 0.3626, 0.9628], ["Hf", 0.8139, 0.2669, 0.7311], ["N", 0.6105, 0.8291, 0.8435], ["O", 0.2495, 0.9526, 0.7974], ["Hf", 0.7587, 0.8241, 0.8796], ["N", 0.5745, 0.1046, 0.9025], ["O", 0.9886, 0.4906, 0.6439], ["O", 0.4727, 0.6073, 0.6888], ["O", 0.181, 0.3385, 0.9674], ["Hf", 0.3278, 0.3564, 0.6725], ["Hf", 0.4935, 0.1726, 0.669], ["O", 0.8804, 0.8538, 0.9177], ["O", 0.9681, 0.5272, 0.8581], ["P", 0.875, 0.7053, 0.6731], ["P", 0.9296, 0.6237, 0.8779], ["O", 0.9995, 0.9878, 0.736], ["O", 0.277, 0.6421, 0.7516], ["N", 0.2834, 0.1348, 0.7544], ["N", 0.4712, 0.4794, 0.9605], ["O", 0.9907, 0.0228, 0.6413], ["O", 0.928, 0.3703, 0.6947], ["N", 0.8385, 0.6833, 0.9609], ["O", 0.3544, 0.6682, 0.9641], ["N", 0.6413, 0.8037, 0.6443], ["P", 0.5544, 0.9905, 0.7218], ["P", 0.4421, 0.7653, 0.8347], ["O", 0.9782, 0.9708, 0.9653], ["O", 0.0033, 0.4945, 0.9638], ["O", 0.6513, 0.3044, 0.6419], ["O", 0.3548, 0.5987, 0.8373], ["P", 0.523, 0.1977, 0.8876], ["Hf", 0.045, 0.6609, 0.9344], ["O", 0.3286, 0.9795, 0.6905], ["O", 0.9702, 0.2469, 0.7507], ["N", 0.1439, 0.3009, 0.6442]]}, "definitions": "The barrier for holes is the channel's valence edge less the insulator's, and that for electrons is the insulator's conduction edge less the channel's. By our own rule, the glass's valence edge passes over one filled level for every 20 anions, which in oxides usually puts it 0.2 to 0.7 eV under the highest, and with nitrogen can put it further. Its conduction edge passes over up to as many empty levels that are spread over fewer than ten atoms.", "run_times": ["r²SCAN and HSE06 on the channel's crystal (8 atoms): 8 s on 16 vCPUs (Intel Xeon).", "melt, quench and vibrations of the glass with PET-MAD, 6 runs (105 atoms): 965 to 1,811 s each on 4 vCPUs (AMD EPYC, Intel Xeon).", "r²SCAN relaxation of the glass in the DFT code, 6 runs (105 atoms): 130 to 598 s each on 16 vCPUs (AMD EPYC, Intel Xeon).", "levels of the glass in the DFT code, once with HSE06 and twice with dielectric-dependent PBE0, 6 runs (105 atoms): 402 to 1,200 s each on 16 vCPUs (AMD EPYC, Intel Xeon).", "melt and quench of the insulator on the channel with PET-MAD, 10 runs (284 atoms): 793 to 1,548 s each on 16 vCPUs (AMD EPYC, Intel Xeon).", "r²SCAN relaxation of the stack in the DFT code, 10 runs (380 atoms): 249 to 449 s each on 16 vCPUs (AMD EPYC, Intel Xeon)."]}